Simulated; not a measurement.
{"formula": "Zr2O(PO4)2", "space_group": "C2/m", "property": "phonon spectrum", "method": {"name": "harmonic phonons by finite displacements in r²SCAN", "program": "The DFT code for the forces and phonopy 4.13 for the interpolation, with our own scripts for the force constants and sums", "known_error": "In our tests of r²SCAN on insulators without moments, the highest optical frequency at Γ, without any longitudinal shift, was typically 1.3% from the measured one (91 crystals) and the entropy at 298 K 1.2% (62), with nine in ten within about 6 and 4%, but one soft polar mode was 30% too low."}, "notes": ["The force constants are from frozen waves at 6 distinct wavevectors, on a superlattice that is at least 13 Å across.", "The LO–TO splitting is from Born charges and ε∞ found by perturbation theory with r²SCAN.", "The optical frequencies at Γ are without the shift of the longitudinal modes.", "The sums over the modes are given whether or not the crystal survives to each temperature, and leave out anharmonicity and thermal expansion.", "An instability between the calculated wavevectors could be missed, as could a weak one to a uniform strain.", "The Debye temperature is that of a Debye spectrum with the same mean frequency, and can lie far from the usual one, which rests on the sound waves.", "The dispersion's lines are in the reciprocal axes of the conventional cell, and run from Γ up to the wave that doubles the primitive cell. A point with * is interpolated, which is least sure for the lowest branches, and can make a real mode imaginary. At ζ = 0 the longitudinal modes have their shift for that direction.", "Wavevectors q are in the reciprocal axes of the conventional cell.", "The remaining notes are on the crystal's structure and ground state.", "The gap in r²SCAN is typically 20 to 30% too narrow, by our tests."], "structure": {"cell": {"a": 13.786, "b": 6.624, "c": 10.148, "beta": 131.63}, "sites": [["Zr", "4i", 0.0569, 0, 0.4021], ["Zr", "4i", 0.3157, 0, 0.8643], ["P", "4i", 0.1702, 0, 0.0422], ["P", "4i", 0.4072, 0, 0.6648], ["O", "4i", 0.0341, 0, 0.8576], ["O", "4i", 0.1138, 0, 0.656], ["O", "4i", 0.2673, 0, 0.5972], ["O", "4i", 0.2727, 0, 0.0243], ["O", "4i", 0.4842, 0, 0.8661], ["O", "8j", 0.0701, 0.3116, 0.3953], ["O", "8j", 0.1851, 0.1892, 0.1409]], "relaxed_in": "r²SCAN", "starting_structure": "a calculated one from the Materials Project"}, "values": {"has_imaginary_modes": false, "highest_frequency_cm-1": 1255, "optical_frequencies_at_gamma_cm-1": [60, 68, 95, 114, 116, 122, 125, 131, 155, 156, 162, 173, 188, 189, 197, 199, 212, 217, 220, 233, 242, 255, 258, 258, 267, 281, 283, 292, 308, 311, 319, 329, 333, 337, 350, 356, 388, 397, 400, 406, 437, 454, 469, 491, 506, 539, 548, 560, 563, 567, 571, 591, 607, 616, 631, 631, 651, 655, 686, 941, 970, 1002, 1006, 1020, 1020, 1021, 1030, 1036, 1042, 1063, 1100, 1102, 1103, 1141, 1142], "highest_longitudinal_frequency_at_gamma_cm-1": 1255, "frequencies_at_zone_boundary_cm-1": {"q = (0, 0, 1/2)": [54, 68, 73, 79, 81, 83, 103, 112, 117, 131, 146, 149, 150, 151, 166, 176, 185, 209, 210, 211, 213, 220, 234, 245, 248, 249, 262, 267, 283, 291, 292, 311, 325, 326, 327, 335, 339, 343, 369, 371, 401, 408, 437, 457, 460, 478, 499, 517, 549, 550, 551, 569, 569, 572, 598, 602, 619, 621, 636, 653, 674, 694, 949, 1001, 1003, 1010, 1017, 1019, 1020, 1023, 1039, 1052, 1062, 1102, 1102, 1103, 1171, 1180], "q = (1, 0, 1/2)": [55, 56, 80, 81, 83, 100, 100, 109, 112, 123, 134, 136, 150, 156, 169, 181, 194, 195, 205, 207, 230, 232, 233, 236, 247, 263, 264, 273, 275, 293, 299, 308, 317, 320, 333, 340, 343, 347, 367, 372, 396, 408, 409, 437, 468, 473, 489, 509, 542, 549, 551, 563, 566, 578, 611, 614, 617, 631, 646, 661, 676, 688, 948, 973, 1002, 1017, 1018, 1022, 1026, 1033, 1044, 1049, 1067, 1094, 1100, 1106, 1170, 1184], "q = (1, 0, 0)": [60, 77, 86, 88, 88, 109, 110, 113, 117, 119, 122, 128, 142, 160, 169, 185, 190, 193, 209, 212, 213, 224, 231, 239, 242, 248, 270, 274, 274, 287, 296, 316, 316, 327, 329, 335, 338, 351, 355, 387, 392, 412, 427, 444, 463, 475, 493, 514, 548, 555, 556, 558, 559, 582, 606, 608, 616, 632, 643, 657, 662, 693, 950, 973, 1001, 1004, 1013, 1017, 1022, 1043, 1050, 1052, 1083, 1100, 1102, 1106, 1114, 1221], "q = (1/2, 1/2, 1/2)": [66, 72, 103, 117, 134, 135, 136, 146, 152, 153, 157, 164, 167, 178, 180, 186, 200, 203, 213, 222, 223, 229, 231, 235, 243, 253, 267, 280, 281, 287, 311, 314, 321, 323, 338, 342, 359, 371, 375, 376, 384, 397, 423, 442, 464, 471, 492, 507, 534, 541, 552, 554, 556, 567, 606, 606, 619, 625, 643, 653, 672, 682, 944, 970, 1003, 1007, 1008, 1019, 1020, 1025, 1044, 1051, 1072, 1081, 1116, 1159, 1179, 1246], "q = (1/2, 1/2, 0)": [87, 90, 102, 120, 125, 131, 140, 141, 149, 151, 156, 157, 169, 178, 182, 184, 196, 205, 212, 220, 224, 231, 238, 243, 246, 251, 267, 279, 283, 285, 306, 313, 319, 331, 337, 339, 358, 367, 375, 378, 393, 393, 423, 442, 466, 472, 491, 508, 536, 543, 545, 551, 564, 568, 601, 616, 620, 634, 635, 651, 668, 683, 946, 973, 1002, 1005, 1009, 1017, 1018, 1027, 1046, 1049, 1072, 1081, 1114, 1163, 1190, 1231]}, "dispersion_cm-1": {"(ζ, 0, 0)": {"ζ = 0": [0, 0, 0, 60, 68, 95, 114, 116, 122, 125, 131, 155, 156, 162, 174, 188, 197, 199, 212, 215, 221, 229, 233, 242, 258, 258, 259, 267, 283, 283, 306, 311, 319, 320, 329, 333, 337, 350, 356, 388, 397, 400, 428, 437, 467, 469, 491, 512, 543, 548, 560, 563, 567, 571, 602, 607, 624, 631, 651, 654, 684, 686, 968, 970, 1006, 1020, 1020, 1021, 1027, 1036, 1037, 1063, 1100, 1102, 1103, 1106, 1141, 1145], "ζ = 1/2*": [37, 58, 67, 82, 90, 100, 112, 112, 116, 126, 130, 138, 150, 153, 166, 187, 188, 198, 207, 208, 222, 232, 240, 242, 255, 257, 263, 265, 279, 288, 292, 316, 319, 321, 332, 334, 340, 344, 370, 371, 399, 408, 427, 440, 466, 474, 489, 513, 549, 551, 552, 563, 565, 578, 603, 611, 618, 630, 641, 658, 671, 697, 958, 979, 1002, 1016, 1017, 1018, 1020, 1038, 1042, 1059, 1089, 1100, 1101, 1105, 1122, 1192], "ζ = 1": [60, 77, 86, 88, 88, 109, 110, 113, 117, 119, 122, 128, 142, 160, 169, 185, 190, 193, 209, 212, 213, 224, 231, 239, 242, 248, 270, 274, 274, 287, 296, 316, 316, 327, 329, 335, 338, 351, 355, 387, 392, 412, 427, 444, 463, 475, 493, 514, 548, 555, 556, 558, 559, 582, 606, 608, 616, 632, 643, 657, 662, 693, 950, 973, 1001, 1004, 1013, 1017, 1022, 1043, 1050, 1052, 1083, 1100, 1102, 1106, 1114, 1221]}, "(0, ζ, 0)": {"ζ = 0": [0, 0, 0, 60, 68, 95, 114, 116, 122, 125, 132, 155, 156, 162, 173, 188, 189, 197, 199, 212, 217, 221, 233, 246, 255, 258, 258, 267, 281, 283, 292, 308, 311, 319, 329, 333, 349, 356, 388, 397, 400, 406, 437, 454, 469, 482, 491, 506, 539, 548, 560, 563, 567, 571, 591, 607, 616, 631, 631, 651, 655, 686, 941, 970, 1002, 1006, 1020, 1021, 1030, 1036, 1042, 1056, 1063, 1100, 1102, 1141, 1142, 1255], "ζ = 1/2*": [67, 80, 103, 114, 126, 128, 141, 147, 152, 154, 155, 165, 169, 179, 185, 185, 201, 203, 208, 222, 222, 230, 232, 234, 241, 251, 274, 279, 280, 297, 298, 316, 322, 330, 334, 338, 358, 372, 377, 381, 383, 399, 419, 441, 462, 474, 491, 508, 535, 541, 546, 557, 559, 567, 598, 618, 619, 633, 634, 659, 663, 683, 945, 969, 1002, 1006, 1009, 1014, 1021, 1030, 1044, 1052, 1073, 1082, 1118, 1158, 1180, 1247], "ζ = 1": [60, 77, 86, 88, 88, 109, 110, 113, 117, 119, 122, 128, 142, 160, 169, 185, 190, 193, 209, 212, 213, 224, 231, 239, 242, 248, 270, 274, 274, 287, 296, 316, 316, 327, 329, 335, 338, 351, 355, 387, 392, 412, 427, 444, 463, 475, 493, 514, 548, 555, 556, 558, 559, 582, 606, 608, 616, 632, 643, 657, 662, 693, 950, 973, 1001, 1004, 1013, 1017, 1022, 1043, 1050, 1052, 1083, 1100, 1102, 1106, 1114, 1221]}, "(0, 0, ζ)": {"ζ = 0": [0, 0, 0, 60, 68, 95, 114, 116, 122, 126, 131, 155, 156, 162, 174, 188, 197, 199, 207, 212, 217, 221, 233, 242, 256, 258, 258, 267, 283, 291, 294, 311, 317, 319, 329, 333, 337, 350, 356, 388, 397, 400, 437, 454, 469, 478, 491, 526, 548, 555, 560, 563, 567, 571, 593, 607, 619, 631, 632, 651, 674, 686, 970, 970, 1006, 1009, 1020, 1020, 1021, 1030, 1036, 1052, 1063, 1102, 1103, 1126, 1141, 1188], "ζ = 1/4*": [32, 38, 68, 69, 73, 94, 104, 108, 115, 124, 142, 156, 157, 158, 174, 185, 191, 198, 201, 214, 215, 221, 238, 242, 250, 259, 260, 265, 283, 291, 294, 309, 320, 325, 328, 334, 337, 344, 363, 379, 400, 404, 437, 455, 464, 479, 494, 523, 548, 551, 555, 567, 568, 571, 595, 605, 619, 626, 634, 651, 674, 691, 955, 988, 1004, 1012, 1018, 1019, 1020, 1027, 1037, 1052, 1063, 1102, 1103, 1111, 1159, 1185], "ζ = 1/2": [54, 68, 73, 79, 81, 83, 103, 112, 117, 131, 146, 149, 150, 151, 166, 176, 185, 209, 210, 211, 213, 220, 234, 245, 248, 249, 262, 267, 283, 291, 292, 311, 325, 326, 327, 335, 339, 343, 369, 371, 401, 408, 437, 457, 460, 478, 499, 517, 549, 550, 551, 569, 569, 572, 598, 602, 619, 621, 636, 653, 674, 694, 949, 1001, 1003, 1010, 1017, 1019, 1020, 1023, 1039, 1052, 1062, 1102, 1102, 1103, 1171, 1180]}}, "density_of_states": {"bin_width_cm-1": 100, "percent_of_modes": [5, 18, 17, 14, 7, 9, 10, 0, 0, 3, 13, 4, 1]}, "mean_frequency_cm-1": 484, "mean_frequency_by_element_cm-1": {"Zr": 233, "P": 652, "O": 502}, "debye_temperature_of_the_mean_frequency_K": 928, "widest_gap_cm-1": 243, "branch_groups": [{"branches": 47, "range_cm-1": [0, 499], "kinetic_energy_percent": {"O": 68, "Zr": 24}}, {"branches": 1, "range_cm-1": [505, 526], "kinetic_energy_percent": {"O": 90}}, {"branches": 6, "range_cm-1": [533, 582], "kinetic_energy_percent": {"O": 63, "P": 34}}, {"branches": 8, "range_cm-1": [591, 698], "kinetic_energy_percent": {"O": 73, "P": 23}}, {"branches": 16, "range_cm-1": [941, 1255], "kinetic_energy_percent": {"O": 71, "P": 28}}], "zero_point_energy_meV_per_atom": 90.0, "vibrational_free_energy_meV_per_atom": {"50 K": 90, "100 K": 89, "200 K": 81, "298 K": 68, "600 K": -5, "1000 K": -154}, "vibrational_entropy_J_per_K_mol_atoms": {"50 K": 0.9, "100 K": 3.8, "200 K": 10.4, "298 K": 16.2, "600 K": 29.7, "1000 K": 41.3}, "isochoric_heat_capacity_J_per_K_mol_atoms": {"50 K": 2.2, "100 K": 6.5, "200 K": 12.7, "298 K": 16.4, "600 K": 21.6, "1000 K": 23.6}, "isochoric_specific_heat_at_298_K_J_per_g_K": 0.55, "mean_on_site_force_constant_N_per_m": {"Zr": 389, "P": 1011, "O": 339}, "rms_displacement_along_one_axis_at_298_K_Å": {"Zr": 0.065, "P": 0.068, "O": 0.096}, "rms_displacement_along_one_axis_at_0_K_Å": {"Zr": 0.033, "P": 0.039, "O": 0.059}, "rms_displacement_by_axis_at_298_K_Å": {"Zr": {"a": 0.065, "b": 0.065, "c": 0.07}, "P": {"a": 0.072, "b": 0.064, "c": 0.069}, "O": {"a": 0.096, "b": 0.098, "c": 0.091}}}, "ground_state": {"method": "r²SCAN", "program": "dft", "energy_above_hull_meV_per_atom": 0, "magnetic_order": "none"}, "notes_on_the_results": {"notes": ["The zone's boundary is listed only where a wave doubles the cell. The softest mode there has 48% of its kinetic energy on Zr, 37% on O and 15% on P, and moves the atoms mostly along b. O moves furthest."]}, "run_times": {"this_property": ["r²SCAN single point, 49 runs (26 atoms, 32 k-points): 21 to 50 s each on 4 vCPUs (AMD EPYC), summing to 28 min.", "r²SCAN single point, 150 runs (52 atoms, 16 k-points): 13 to 38 s each on 16 vCPUs, summing to 49 min.", "r²SCAN DFPT permittivity and Born charges with their ground state (26 atoms, 36 k-points, further k-points of its own for the field's response): 22 s on 16 vCPUs (AMD EPYC).", "phonopy, phonon spectrum and thermal properties from given force constants (26 atoms): 10 s on 4 vCPUs (AMD EPYC).", "phonopy, phonon density of states from given force constants (26 atoms): 5 s on 4 vCPUs (AMD EPYC).", "phonopy, phonon dispersion from given force constants (26 atoms): 2 s on 4 vCPUs (AMD EPYC).", "Together these used 15 vCPU-hours."]}}